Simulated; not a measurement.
{"formula": "LaPtGe2", "space_group": "Immm", "property": "Bader charges", "method": {"name": "r²SCAN, with Bader's analysis of the density", "program": "our DFT code", "known_error": "In our tests on over 100 crystals, our DFT code's and VASP's mean charges of an element differed by 0.01 e in the median, and by about 0.3 e at most, in perchlorates, where our DFT code's match a calculation with all the electrons."}, "notes": ["Sites are numbered by element in the order of the structure's list, and are given only where an element's atoms differ by 0.05 e or more.", "A Bader charge is not an oxidation state: in a salt it's usually smaller, and in an alloy it also counts how the atoms share the space.", "Our own script averages the atoms' charges, and gives any maximum of the density on a bond between two like atoms of a non-metal or metalloid to those atoms.", "Electrons between the atoms, as in an electride, count as an atom's unless the density has a maximum there.", "The values leave out spin–orbit coupling."], "values": {"mean_charges_e": {"La": 1.56, "Pt": -1.21, "Ge": -0.18}, "charges_of_unlike_sites_e": {"La1": 1.61, "La2": 1.51, "Ge1": -0.14, "Ge2": -0.61, "Ge3": 0.02}, "mean_basin_volumes_Å3": {"La": 21.3, "Pt": 23.2, "Ge": 19.5}}, "structure": {"cell": {"a": 4.503, "b": 8.889, "c": 16.689}, "sites": [["La", "4g", 0, 0.2429, 0], ["La", "4i", 0, 0, 0.2039], ["Pt", "8l", 0, 0.2453, 0.3503], ["Ge", "4i", 0, 0, 0.4262], ["Ge", "4j", 0.5, 0, 0.0742], ["Ge", "8l", 0, 0.3493, 0.1979]], "relaxed_in": "r²SCAN", "starting_structure": "a calculated one from the Alexandria database"}, "ground_state": {"method": "r²SCAN", "program": "our DFT code", "energy_above_hull_meV_per_atom": 20, "magnetic_order": "none"}, "notes_on_the_results": {"notes": ["The remaining notes are on the crystal's structure and ground state.", "The crystal lies 20 meV per atom above another structure of this formula, one built by analogy with a form of LaPtSi₂, in space group Cmcm."]}, "run_times": {"this_property": ["Our DFT code, r²SCAN single point with Bader charges (16 atoms, 288 k-points): 32 s on 16 vCPUs (Intel Xeon)."]}}